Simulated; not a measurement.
{"formula": "BiCu6O8", "space_group": "Fm-3m", "property": "relaxed structure and formation energy", "method": {"name": "r²SCAN+U (U = 3 eV on Cu)", "program": "dft", "known_error": "On oxides, oxysalts and halides of mono- and divalent Cu in our tests, each left out of the fit of its elements' energies, it missed measured formation enthalpies by 0.02 eV per atom on average. Its competing phases and elements may have used one too. Put on one zero, their energies agreed within 0.13 meV per atom in nine of ten, but about one magnetic run in fifty ended in another state."}, "notes": ["A learned potential took the relaxation's first steps, and DFT finished it. No distortion of lower symmetry was looked for, except any that an order of spins or orbitals brings, so the crystal may be unstable against one.", "The values with spin–orbit coupling rest on a further run, with no atom moved and the spins started along c. All the others leave it out. In our tests on four compounds of Pb, formation energies lay 0.12 eV per atom below measured enthalpies on average without the coupling, and 0.03 below with it.", "The hull is built from a list of measured and predicted phases of these elements, in the same method. Most of those were relaxed by a learned potential and then loosely by DFT, which in a few left the potential's cell as it was.", "The energies of the metals with a U, and of O₂, F₂ and Cl₂, each have a shift that is fitted to measured formation enthalpies.", "The formation energy is relative to rhombohedral Bi, Cu's fitted energy and O₂'s fitted energy.", "Our list of phases has no other structure of this formula, so none was compared.", "r²SCAN+U can choose the wrong magnetic order, or give one to a crystal that really has none."], "caution": "Some of these results are doubtful; see the notes after them.", "values": {"formation_energy_eV_per_atom": -0.826, "energy_above_hull_meV_per_atom": 64, "band_gap_eV": 0.0, "states_at_fermi_level_per_eV_per_atom": 0.05, "unenhanced_sommerfeld_coefficient_mJ_per_K2_per_mol_of_atoms": 0.11, "density_g_per_cm3": 5.88, "volume_Å3_per_atom": 13.53, "magnetic_order": "antiferromagnetic", "kind_of_order_is_decided_in_this_method": true, "net_moment_μB_per_formula_unit": 0.0, "formation_energy_with_spin_orbit_eV_per_atom": -0.793, "band_gap_with_spin_orbit_eV": 0.0, "states_at_fermi_level_with_spin_orbit_per_eV_per_atom": 0.05, "dimensions_of_bonding": 3, "is_polar": false, "nearest_neighbours_Å": {"Cu–O": 1.94, "Bi–O": 2.33}, "neighbours": {"Bi": "8 O at 2.33 Å [BiO₈ cube]", "Cu": "4 O at 1.94 Å [CuO₄ square]", "O": "3 Cu at 1.94 Å and 1 Bi at 2.33 Å"}, "shortest_distances_of_other_pairs_Å": {"Bi–Cu": 3.3, "Cu–Cu": 3.3}, "lowest_mixture_of_other_formulas": [{"formula": "CuO", "space_group": "C2/c", "share_of_atoms": 0.8, "formation_energy_eV_per_atom": -0.813, "structure_is_from": "the Materials Project"}, {"formula": "BiO2", "space_group": "C2/c", "share_of_atoms": 0.2, "formation_energy_eV_per_atom": -1.199, "structure_is_from": "the Materials Project"}], "energy_above_that_mixture_meV_per_atom": 64}, "structure": {"cell": {"a": 9.328}, "sites": [["Bi", "4a", 0, 0, 0], ["Cu", "24d", 0, 0.25, 0.25], ["O", "32f", 0.144, 0.144, 0.144]], "relaxed_in": "r²SCAN+U (U = 3 eV on Cu)", "before_relaxation": {"source": "a calculated one, made by putting other elements into a structure from the Materials Project or the Crystallography Open Database and relaxing it with the learned potential PET-OMat", "space_group": "Fm-3m", "cell": {"a": 9.389}, "sites": [["Bi", "4a", 0, 0, 0], ["Cu", "24d", 0, 0.25, 0.25], ["O", "32f", 0.145, 0.145, 0.145]]}}, "notes_on_the_results": {"notes": ["The states at the Fermi level are averaged over about 0.1 eV. Its bands overlap so little that this average may be what gives it most of them, so they and the Sommerfeld coefficient are only rough.", "The relaxed crystal is itself among the listed phases, one from Alexandria.", "In its magnetic order, a distortion strains the crystal by up to 0.3% and shifts atoms by up to 0.02 Å, which is averaged out in the structure that is given.", "Occupations of the d shells' natural orbitals, out of 1 for each spin, with U = 3 eV on Cu: Cu, majority 1.00, 0.99 × 2, 0.98 × 2 and minority 1.00 × 2, 0.99, 0.97, 0.41.", "The electrons with a U may settle in several states, and this is the lowest that a search found in this cell.", "Any gap is under 0.05 eV, as the valence and conduction bands touch or nearly do.", "With spin–orbit coupling it has no gap, as the valence and conduction bands touch. Without it there is none, as they touch.", "The crystal comes out as a metal with its U, which suits insulators: a U favours moments, and an order of charges or orbitals that would open a gap can be missed."]}, "run_times": {"relaxation_and_ground_state": ["r²SCAN+U single point, 11 runs: from 7 s (15 atoms, 5×5×5 k-mesh, light settings) to 21 s (30 atoms, 18 k-points, spin-polarised, light settings) on 4 vCPUs (AMD EPYC), summing to 2.4 min.", "r²SCAN+U single point, 10 runs (spin-polarised): from 9 s (15 atoms, 5×5×5 k-mesh, light settings) to 38 s (30 atoms, 216 k-points) on 16 vCPUs (AMD EPYC), summing to 3.3 min.", "r²SCAN+U search for the lowest filling of the orbitals, 2 runs (spin-polarised, light settings): 11 s (15 atoms, 16 k-points) and 34 s (30 atoms, 8 k-points) on 4 vCPUs (AMD EPYC).", "r²SCAN+U relaxation, 4 runs (spin-polarised, 5 steps): from 9 s (15 atoms, 6×6×6 k-mesh) to 51 s (30 atoms, 96 k-points) on 16 vCPUs (AMD EPYC), summing to 1.7 min.", "r²SCAN+U single point with band energies, 3 runs (30 atoms, 216 k-points, spin-polarised): from 43 s (bands at 12 k-points) to 3.2 min (bands at 209 k-points) on 16 vCPUs (AMD EPYC), summing to 5.9 min.", "r²SCAN+U single point with density of states (30 atoms, 54 k-points, 432-point k-mesh for the density of states, spin-polarised): 59 s on 16 vCPUs (AMD EPYC).", "r²SCAN+U+SOC single point with density of states (30 atoms, 54 k-points, 432-point k-mesh for the density of states): 15 min on 16 vCPUs (AMD EPYC).", "r²SCAN+U+SOC single point with band energies (30 atoms, 54 k-points, bands at 12 k-points): 5.8 min on 16 vCPUs (AMD EPYC).", "Together these used 9.0 vCPU-hours."]}}